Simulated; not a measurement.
{"formula": "Sc3Ni4B4C3", "space_group": "I4/mmm", "property": "electric field gradients and quadrupole couplings", "method": {"name": "r²SCAN", "program": "our DFT code", "known_error": "In our tests on 74 crystals, 83 quadrupole couplings of various elements lay typically 10% from the measured ones, and within 25% four times in five, though small ones can be far off."}, "notes": ["The gradients are for atoms at rest. Vzz is the tensor's principal value of largest size. A coupling is the size of eQVzz/h, for the isotope's tabulated quadrupole moment Q (Stone, IAEA, INDC(NDS)-0833, 2021). A site's number counts its element's sites in the structure's order.", "The gradient at Ni is less sure than the known error says. In our repeats of gradients over 0.3 × 10²¹ V/m² that passed our other checks, our DFT code's and VASP's sizes differed by over a quarter at 17 of 48 sites of Ni and 12 of 44 of Ir, against 4% of all others."], "caution": "Some of these results are doubtful; see the notes after them.", "values": {"sites": {"Sc1": {"Vzz_1e21_V_per_m2": 2.97, "asymmetry": 0.0, "isotope": "45Sc", "quadrupole_coupling_size_MHz": 15.8, "highest_NQR_line_MHz": 3.39}, "Sc2": {"Vzz_1e21_V_per_m2": 1.25, "asymmetry": 0.0, "isotope": "45Sc", "quadrupole_coupling_size_MHz": 6.66, "highest_NQR_line_MHz": 1.43}, "Ni": {"Vzz_1e21_V_per_m2": 3.86, "asymmetry": 0.04, "isotope": "61Ni", "quadrupole_coupling_size_MHz": 15.1, "highest_NQR_line_MHz": 7.55}, "B1": {"Vzz_1e21_V_per_m2": -1.7, "asymmetry": 0.0, "Vzz_axis": "along c (towards a neighbouring C)", "isotope": "11B", "quadrupole_coupling_size_MHz": 1.67, "highest_NQR_line_MHz": 0.836}, "B2": {"Vzz_1e21_V_per_m2": -1.36, "asymmetry": 0.0, "Vzz_axis": "along c (towards a neighbouring C)", "isotope": "11B", "quadrupole_coupling_size_MHz": 1.33, "highest_NQR_line_MHz": 0.665}, "C1": {"Vzz_1e21_V_per_m2": -1.94, "asymmetry": 0.0}, "C2": {"Vzz_1e21_V_per_m2": -1.88, "asymmetry": 0.0}}}, "structure": {"cell": {"a": 3.364, "c": 25.582}, "sites": [["Sc", "2a", 0, 0, 0], ["Sc", "4e", 0, 0, 0.2946], ["Ni", "8g", 0, 0.5, 0.1028], ["B", "4e", 0, 0, 0.1498], ["B", "4e", 0, 0, 0.442], ["C", "2b", 0, 0, 0.5], ["C", "4e", 0, 0, 0.2076]], "relaxed_in": "r²SCAN", "starting_structure": "a calculated one, made by putting other elements into a structure from the Materials Project or the Crystallography Open Database and relaxing it with the learned potential PET-OMat"}, "ground_state": {"method": "r²SCAN", "program": "our DFT code", "energy_above_hull_meV_per_atom": 0, "magnetic_order": "none"}, "notes_on_the_results": {"notes": ["By Löwdin's projections, B1's p orbital along the axis of Vzz holds 0.99 electrons, and the two across it 0.87 each on average; B2's p orbital along the axis of Vzz holds 0.98 electrons, and the two across it 0.89 each on average. These counts move charge from anions to cations, so they compare only between sites with like neighbours, and to about 0.03 electron. In our tests an imbalance of under 0.2 electron followed the gradient poorly.", "At Sc1, Sc2, Ni, C1 and C2, a coarser mesh of k-points may change the gradient by up to a quarter, or by 0.04 × 10²¹ V/m² where it is small."]}, "run_times": {"this_property": ["Our DFT code, r²SCAN single point with electric field gradients (14 atoms, 1,323 k-points): 12 s on 16 vCPUs (AMD EPYC).", "Our DFT code, r²SCAN single point with electric field gradients (14 atoms, 675 k-points): 20 s on 4 vCPUs (AMD EPYC).", "Our DFT code, r²SCAN single point (14 atoms, 675 k-points): 32 s on 4 vCPUs (AMD EPYC).", "Together these used 6.7 vCPU-minutes."]}}